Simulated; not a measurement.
{"formula": "Ni9GaAl2", "space_group": "P4/mmm", "property": "magnetic ground state among collinear orders", "method": {"name": "r²SCAN", "program": "dft", "known_error": "On metals of V to Ni other than oxides and halides in our tests, it told rightly whether a magnet has a net moment or is an antiferromagnet in 82 of 96, made strong magnets' net moments 14% too large on average, and gave moments to 13 of 22 that have no magnetic order. Its competing phases and elements may have used any of our builds. Put on one zero, their energies agreed within 0.13 meV per atom in nine of ten, but about one magnetic run in fifty ended in another state."}, "notes": ["The moments are spins alone, and a site's is that within a sphere whose radius is about 0.4 of its atom's shortest bond.", "A label such as Ni1 counts that element's sites, in the structure's order.", "Moments that are too large can reverse the polarisation's sign, as they do in iron.", "In our tests r²SCAN made most magnetic metals' net moments too large, a few by over half. A weak moment can be several times too large, and even a large one may not be real."], "caution": "Some of these results are doubtful; see the notes after them.", "values": {"magnetic_order": "ferromagnetic", "kind_of_order_is_decided_in_this_method": true, "net_moment_μB_per_formula_unit": 2.75, "magnetisation_T": 0.24, "site_moments_μB": {"Ni1": 0.36, "Ni2": 0.37, "Ni3": 0.37, "Ni4": 0.37, "Al": -0.03}, "spin_polarisation_at_fermi_level_percent": -60, "list_of_orders": [{"order": "parallel spins", "energy_meV_per_magnetic_atom": 0}, {"order": "no moments", "energy_meV_per_magnetic_atom": 28}]}, "structure": {"cell": {"a": 3.53, "c": 10.597}, "sites": [["Ni", "1a", 0, 0, 0], ["Ni", "2e", 0, 0.5, 0.5], ["Ni", "2g", 0, 0, 0.3335], ["Ni", "4i", 0, 0.5, 0.1674], ["Ga", "1c", 0.5, 0.5, 0], ["Al", "2h", 0.5, 0.5, 0.3336]], "relaxed_in": "r²SCAN", "starting_structure": "a calculated one from the Alexandria database"}, "ground_state": {"method": "r²SCAN", "program": "dft", "energy_above_hull_meV_per_atom": 0}, "notes_on_the_results": {"notes": ["By their coarse meshes of k-points, the list's energies can be several meV off.", "The polarisation is averaged over about 0.1 eV, and is negative since it favours the minority spin.", "This is the lowest state found from seven collinear starts. The list's distances and energies, per Ni, are from rougher runs with fewer k-points, on the structure relaxed from parallel spins. With the full k-points, and relaxed only where that promised a gain, the best other state lies 28 meV per Ni higher."]}}